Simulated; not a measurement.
{"formula": "(NH4)4(HTeOF3)(HTeSO5F3)(SO4)", "space_group": "P1", "property": "spin–orbit splittings at the band edges", "method": {"name": "r²SCAN with spin–orbit coupling", "program": "dft", "known_error": "In our tests on 11 semiconductors with no atom heavier than tellurium, r²SCAN's split-off energies were typically 5% under the measured ones (in Carrier and Wei, arXiv:cond-mat/0403409), while its gaps are usually too narrow, and its spin splittings have had only one test against measurement (Sakano et al., arXiv:1205.3005)."}, "notes": ["The bands, and so the gap, were made self-consistent with spin–orbit coupling, with no atom moved.", "Coordinates of k are in the reciprocal axes of the conventional cell.", "The remaining notes are on the crystal's structure and ground state.", "In a crystal of molecules, the gap in r²SCAN+rVV10 was typically 35 to 45% narrower than by G₀W₀ in our tests.", "With spin–orbit coupling a gap in r²SCAN+rVV10 is usually too narrow, so it needn't be nearer the real one than the gap without."], "structure": {"cell": {"a": 6.918, "b": 7.445, "c": 8.442, "alpha": 78.51, "beta": 89.6, "gamma": 73.55}, "sites": [["N", "1a", 0, 0, 0], ["N", "1a", 0.0538, 0.9603, 0.4811], ["N", "1a", 0.5386, 0.5809, 0.5087], ["N", "1a", 0.6059, 0.5425, 0.0115], ["H", "1a", 0.0036, 0.0617, 0.5496], ["H", "1a", 0.1119, 0.8913, 0.0681], ["H", "1a", 0.078, 0.8241, 0.5486], ["H", "1a", 0.0526, 0.1148, 0.9521], ["H", "1a", 0.1369, 0.4602, 0.9724], ["H", "1a", 0.186, 0.9752, 0.4317], ["H", "1a", 0.4032, 0.574, 0.5564], ["H", "1a", 0.49, 0.6498, 0.9467], ["H", "1a", 0.5189, 0.7105, 0.4314], ["H", "1a", 0.5527, 0.431, 0.0685], ["H", "1a", 0.5905, 0.4674, 0.4527], ["H", "1a", 0.6421, 0.5673, 0.6011], ["H", "1a", 0.6707, 0.5934, 0.0952], ["H", "1a", 0.7112, 0.4995, 0.9295], ["H", "1a", 0.7852, 0.7782, 0.7432], ["H", "1a", 0.9441, -0.0481, 0.9095], ["H", "1a", 0.8855, 0.0399, 0.0762], ["H", "1a", 0.9456, 0.9833, 0.3897], ["Te", "1a", 0.1227, 0.466, 0.2585], ["Te", "1a", 0.4934, 0.0675, 0.7419], ["S", "1a", 0.033, 0.4314, 0.6906], ["S", "1a", 0.5543, 0.1201, 0.3209], ["O", "1a", -0.0082, 0.3098, 0.5862], ["O", "1a", 0.1476, 0.5583, 0.6062], ["O", "1a", 0.1508, 0.309, 0.8412], ["O", "1a", 0.1184, 0.5645, 0.0329], ["O", "1a", 0.427, 0.2765, 0.1879], ["O", "1a", 0.4381, 0.9871, 0.3868], ["O", "1a", 0.5992, 0.2126, 0.4515], ["O", "1a", 0.7394, 0.0252, 0.2515], ["O", "1a", 0.7663, 0.9143, 0.7502], ["O", "1a", 0.8388, 0.5513, 0.7401], ["F", "1a", -0.0028, 0.2805, 0.1959], ["F", "1a", 0.2142, 0.7033, 0.2568], ["F", "1a", 0.4136, 0.824, 0.7423], ["F", "1a", 0.4759, 0.9821, 0.9672], ["F", "1a", 0.6161, 0.2487, 0.8084], ["F", "1a", 0.8458, 0.6253, 0.2564]], "relaxed_in": "r²SCAN+rVV10", "starting_structure": "a calculated one from the Materials Project"}, "values": {"r²SCAN_gap_without_the_coupling_eV": 5.09, "r²SCAN_gap_with_the_coupling_eV": 4.98, "valence_top_at": "near k = (−0.25, 0.25, 0.5)", "conduction_bottom_at": "near k = (−0.12, 0.33, 0.46)", "valence_spin_splitting_meV": 5, "conduction_spin_splitting_meV": 18, "conduction_spin_splitting_coefficient_α_eV_Å": 0.07}, "ground_state": {"method": "r²SCAN+rVV10", "program": "dft", "energy_above_hull_meV_per_atom": 0, "magnetic_order": "none"}, "notes_on_the_results": {"notes": ["Without the coupling, neither edge is a threefold level that lies clear of the other bands, so no split-off energy is given.", "Spins at the valence edge: the band's two branches lie 4.8 meV apart. The edge is a valley away from the k-points at which time reversal makes them meet, so it has no linear coefficient.", "Spins at the conduction edge: the band's two branches lie 18 meV apart. The edge lies 0.160 Å⁻¹ from the zone-boundary point k = (0, 0.5, 0.5), where time reversal makes them meet, and 5.0 meV lower than the band there. Near that point they part by 2αk, with a linear coefficient α of 0.07 eV Å roughly along [0 3 1], under 0.05 roughly along [3 −1 0], and next to nothing at right angles to both. The spins point towards the point or away from it, in a radial pattern, one way where k lies roughly along [0 1 −2] and the other way where it lies across that. Their component along any one axis makes up at most 84% of their squared length, with each direction of k weighted by its splitting squared. Rashba's pattern makes up 9% of the spins' squared length, with the same weights."]}, "run_times": {"this_property": ["r²SCAN single point, 2 runs (42 atoms): 14 s (24 k-points) and 35 s (112 k-points) on 16 vCPUs (AMD EPYC).", "r²SCAN single point with band energies, 2 runs (42 atoms, 24 k-points): 28 s (bands at 44 k-points) and 39 s (bands at 105 k-points) on 16 vCPUs (AMD EPYC).", "r²SCAN+SOC single point with band energies (42 atoms, 24 k-points, with a search for the band edges over many further k-points): 1.7 min on 16 vCPUs (AMD EPYC).", "Together these used 58 vCPU-minutes."]}}